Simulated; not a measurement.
{"material": "amorphous SiO₂/largely crystalline HfO₂ with an oxide layer of 75% B and 25% Nb", "family": "dipole layers between amorphous silica and largely crystalline hafnia", "design": {"dopant": "Nb", "codopant": "B", "share": 75}, "added_cations_1e14_per_cm2": {"B": 5.44, "Nb": 1.81}, "method": "Learned potentials made this structure. NEP89 quenched the two films, and PET-MAD relaxed them, and then, with every mass set to 25 u, melted the middle of the stack at 5000 K, held it at 3200 K for 4.5 ps, cooled it to 1400 K in 9 ps and then to 100 K, and relaxed it. r²SCAN at 500 eV (PAW, Γ point, dipole correction) then relaxed it for up to 12 steps, towards 0.12 eV/Å. Atoms tagged 0 stayed where the potentials put them, and those tagged 2 moved as one body. The undoped stacks' and crystalline oxides' values were calculated beforehand in the DFT code, with the same PAW files. A threshold shift is the vacuum step of a blank, which is the same stack with a layer of HfO₂, less this stack's.", "check_against_measurements": "This method missed its check: for six elements, differences between mean shifts were 0.32 V off, where 0.25 was allowed and predicting no change gives 0.44. That supports a large change's direction, and not its size. The other quantities are unchecked. No measured shift was compared for B. No measured shift was compared for Nb.", "limits": "There is no silicon channel, gate metal or fixed charge, and the layer was put at the interface by hand. The potentials have no explicit long-range electrostatics. PET-MAD's energies favour large dipoles more than r²SCAN's do, so it probably exaggerates differences between layers. The slab's free faces can set its gap. The melt's height is fixed by an assumed volume for each oxide, which the added thickness mostly repeats.", "note": "This is one small glass. Its step scatters from glass to glass by 0.6 to 1.2 V, depending on the layer, so only the mean of many is a prediction. A state's shares are as the DFT code divides it among the atoms, and another division would give other shares.", "zero_of_the_shifts": "The blank only adds HfO₂ to HfO₂, which should shift nothing, yet its vacuum step lies 0.26 ± 0.05 V from that of the stack with no layer, for an unknown cause. So the zero of these shifts is unsure by about that much, and those from the blank were mostly more negative than the measured ones. This layer's mean shift is negative from the blank and positive from the stack with no layer, so the calculation doesn't show which way it moves a threshold.", "threshold_shift_of_all_cells_V": {"mean": -0.099, "standard_error": 0.079, "cells": 126, "mean_from_the_stack_with_no_layer": 0.168}, "r2SCAN": {"vacuum_step_hafnia_less_silica_eV": -1.499, "slab_gap_eV": 3.858, "highest_filled_state_shares": {"O": 0.95, "Si": 0.0, "Hf": 0.04, "Nb": 0.0, "B": 0.0}, "lowest_empty_state_shares": {"O": 0.3, "Si": 0.0, "Hf": 0.06, "Nb": 0.63, "B": 0.0}, "threshold_shift_V": -0.181, "largest_force_left_eV_per_angstrom": 0.437, "dopants": {"B": {"effective_coordination_number": 2.95, "oxygen_bond_angstrom": 1.37, "share_of_its_oxygens_on_Si": 0.5, "share_of_its_oxygens_on_Hf": 0.44}, "Nb": {"effective_coordination_number": 4.33, "oxygen_bond_angstrom": 1.913, "share_of_its_oxygens_on_Si": 0.11, "share_of_its_oxygens_on_Hf": 0.56}}, "Si_O_Si_bridges": 42, "oxygens_on_one_Si": 12, "O_O_bonds": 0}, "structure_from_the_learned_potentials": {"cell_angstrom": [10.5, 10.5, 29.0], "elements": "O O Si O O Si O Si Si O O O Si O O O O O O O O O O Si O O O O O Si Si O Si Si O O O O Si O O O O Si Si O Si Si Si O O Si Si O Si O O O Si O O O Si O Si O O Si O O O Si O O Hf O O O Hf O Hf O O O O O O Hf O O Hf O O O O O Hf O Hf O Hf O Hf O Hf Hf O Hf Hf Hf O Hf O O Hf O O Hf O Hf O Hf O O O O O O O O Hf Hf O Hf O O O O Hf O Hf O O O O O O O O O O Nb Nb O O B B O B B O O O B O B", "tags": "1011100100000111101111000110011001011110001000101000001011010010000110101212212112111221121111211222112222122221212121221122122111121112222112121111111111111111111111", "positions_angstrom": [[6.688, 7.501, 11.295], [4.267, 9.809, 8.824], [3.058, 1.595, 11.664], [10.243, 3.073, 13.671], [1.758, 2.17, 12.43], [1.011, 0.326, 6.777], [6.202, 9.382, 6.904], [7.479, 0.106, 12.037], [4.406, 6.244, 7.246], [1.91, 1.123, 5.675], [3.037, 5.492, 7.636], [6.726, 3.792, 5.216], [10.164, 8.204, 6.664], [1.169, 6.438, 9.979], [8.234, 0.659, 13.319], [3.442, 0.205, 12.437], [8.613, 3.425, 11.529], [7.624, 4.59, 7.634], [2.328, 9.221, 10.612], [6.188, 9.748, 12.55], [1.448, 1.36, 14.9], [2.812, 1.192, 10.107], [8.337, 10.475, 7.894], [10.288, 6.881, 9.206], [7.386, 8.302, 8.943], [1.824, 3.958, 9.354], [8.344, 9.554, 11.117], [5.408, 3.419, 7.498], [9.9, 5.67, 8.2], [2.926, 9.165, 12.162], [5.773, 8.187, 12.445], [10.489, 1.35, 7.482], [3.357, 1.663, 6.202], [1.65, 4.998, 10.583], [8.288, 2.269, 6.562], [0.494, 4.496, 11.573], [3.074, 5.016, 11.387], [2.132, 3.819, 14.605], [7.914, 8.132, 10.454], [9.252, 4.658, 5.712], [2.946, 2.609, 7.483], [0.332, 9.541, 6.051], [4.189, 8.147, 12.153], [2.288, 4.052, 7.811], [7.985, 3.82, 6.244], [8.599, 2.178, 9.198], [7.694, 2.664, 10.454], [4.647, 9.438, 7.283], [2.781, 10.231, 9.388], [0.233, 6.815, 6.029], [1.908, 10.267, 8.001], [6.268, 4.406, 8.487], [8.918, 1.454, 7.801], [4.84, 5.424, 5.88], [1.284, 2.607, 13.918], [10.433, 8.205, 8.278], [1.953, 8.641, 13.384], [6.558, 3.726, 9.915], [7.622, 9.087, 7.558], [9.18, 7.127, 10.359], [4.16, 0.255, 6.43], [5.475, 5.844, 8.454], [9.726, 4.085, 12.474], [4.175, 7.852, 7.036], [10.364, 5.351, 6.667], [8.543, 8.26, 6.505], [1.026, 4.237, 6.81], [5.627, 4.085, 14.112], [1.558, 9.787, 15.888], [4.233, 2.712, 5.286], [6.998, 1.355, 11.094], [5.255, 3.833, 5.901], [8.039, 6.595, 17.789], [6.646, 0.8, 23.724], [6.658, 2.637, 19.583], [6.649, 4.299, 23.734], [1.395, 0.797, 23.724], [8.218, 7.945, 19.784], [2.69, 9.54, 23.355], [3.179, 6.357, 18.79], [6.919, 6.201, 19.565], [9.416, 2.547, 21.965], [2.599, 1.034, 19.524], [3.242, 4.284, 16.685], [7.541, 2.906, 16.634], [9.087, 7.799, 23.776], [6.694, 6.046, 21.772], [4.157, 4.45, 18.433], [5.476, 0.647, 20.072], [6.691, 9.549, 21.767], [1.409, 5.85, 19.667], [0.173, 0.784, 20.195], [6.863, 3.115, 13.987], [5.602, 7.845, 19.928], [6.695, 2.556, 21.77], [2.708, 7.396, 16.205], [7.695, 1.528, 15.036], [1.443, 6.043, 21.772], [2.693, 2.543, 23.358], [6.647, 7.8, 23.725], [6.877, 9.508, 19.626], [10.437, 9.576, 18.343], [7.942, 9.546, 23.35], [4.163, 9.542, 21.965], [0.029, 0.797, 22.25], [7.943, 2.545, 23.354], [3.12, 9.201, 18.577], [7.943, 6.046, 23.357], [2.691, 6.041, 23.359], [0.028, 7.796, 22.251], [3.836, 7.793, 23.782], [4.092, 0.652, 18.308], [3.841, 4.292, 23.784], [9.254, 0.87, 16.001], [5.277, 7.794, 22.254], [0.208, 6.186, 18.125], [4.165, 6.044, 21.971], [9.432, 0.797, 17.896], [1.394, 7.793, 23.727], [0.032, 4.297, 22.254], [0.152, 4.303, 20.188], [1.446, 9.692, 19.672], [9.087, 0.794, 23.775], [9.414, 9.547, 21.959], [5.589, 5.882, 17.978], [3.835, 0.788, 23.777], [1.445, 2.553, 21.771], [0.194, 2.286, 17.989], [7.648, 4.295, 18.904], [6.098, 5.391, 15.159], [4.201, 7.667, 17.644], [5.282, 4.296, 22.258], [0.623, 7.792, 20.071], [1.153, 2.566, 19.646], [6.492, 0.154, 15.905], [4.167, 2.546, 21.971], [1.441, 9.544, 21.768], [9.09, 4.294, 23.778], [5.276, 0.794, 22.252], [5.461, 4.38, 20.169], [7.565, 4.828, 16.733], [1.398, 4.296, 23.732], [7.9, 1.052, 19.262], [9.415, 6.046, 21.968], [5.055, 2.537, 18.307], [9.171, 5.379, 13.263], [9.064, 5.349, 15.616], [10.135, 8.061, 16.325], [7.823, 9.531, 17.645], [4.112, 2.833, 11.731], [0.351, 6.512, 14.495], [1.336, 8.038, 15.165], [9.631, 7.678, 18.043], [2.57, 4.03, 19.537], [4.962, 4.766, 12.788], [5.817, 6.821, 14.979], [9.702, 5.756, 14.484], [4.434, 3.333, 14.912], [3.244, 3.81, 15.422], [2.049, 0.559, 15.812], [3.082, 0.932, 16.629], [5.373, 7.553, 15.998], [5.537, 9.585, 17.825], [6.67, 9.895, 16.974], [6.102, 7.321, 13.769], [4.025, 4.197, 11.947]]}, "structure_after_r2SCAN": {"cell_angstrom": [10.5, 10.5, 29.0], "elements": "O O Si O O Si O Si Si O O O Si O O O O O O O O O O Si O O O O O Si Si O Si Si O O O O Si O O O O Si Si O Si Si Si O O Si Si O Si O O O Si O O O Si O Si O O Si O O O Si O O Hf O O O Hf O Hf O O O O O O Hf O O Hf O O O O O Hf O Hf O Hf O Hf O Hf Hf O Hf Hf Hf O Hf O O Hf O O Hf O Hf O Hf O O O O O O O O Hf Hf O Hf O O O O Hf O Hf O O O O O O O O O O Nb Nb O O B B O B B O O O B O B", "tags": "1011100100000111101111000110011001011110001000101000001011010010000110101212212112111221121111211222112222122221212121221122122111121112222112121111111111111111111111", "positions_angstrom": [[6.637, 7.482, 11.276], [4.267, 9.809, 8.824], [2.955, 1.585, 11.6], [10.056, 3.057, 13.495], [1.523, 2.119, 12.119], [1.011, 0.326, 6.777], [6.202, 9.382, 6.904], [7.321, 0.112, 11.887], [4.406, 6.244, 7.246], [1.91, 1.123, 5.675], [3.037, 5.492, 7.636], [6.726, 3.792, 5.216], [10.164, 8.204, 6.664], [1.173, 6.451, 9.975], [7.964, 0.844, 13.147], [3.296, 0.209, 12.42], [8.385, 3.423, 11.53], [7.624, 4.59, 7.634], [2.254, 9.247, 10.538], [6.031, 9.775, 12.379], [1.05, 1.142, 14.477], [2.903, 1.212, 10.031], [8.337, 10.475, 7.894], [10.288, 6.881, 9.206], [7.386, 8.302, 8.943], [1.838, 3.962, 9.362], [8.294, 9.535, 11.129], [5.408, 3.419, 7.498], [9.9, 5.67, 8.2], [2.823, 9.17, 12.079], [5.668, 8.202, 12.368], [10.489, 1.35, 7.482], [3.357, 1.663, 6.202], [1.574, 4.987, 10.582], [8.288, 2.269, 6.562], [0.287, 4.527, 11.433], [2.931, 4.971, 11.505], [2.026, 3.59, 14.284], [7.886, 8.107, 10.453], [9.252, 4.658, 5.712], [2.946, 2.609, 7.483], [0.332, 9.541, 6.051], [4.081, 8.141, 12.08], [2.288, 4.052, 7.811], [7.985, 3.82, 6.244], [8.599, 2.178, 9.198], [7.598, 2.633, 10.379], [4.647, 9.438, 7.283], [2.79, 10.245, 9.353], [0.233, 6.815, 6.029], [1.908, 10.267, 8.001], [6.268, 4.406, 8.487], [8.918, 1.454, 7.801], [4.84, 5.424, 5.88], [1.056, 2.482, 13.63], [10.433, 8.205, 8.278], [1.767, 8.631, 13.205], [6.474, 3.712, 9.901], [7.622, 9.087, 7.558], [9.167, 7.117, 10.36], [4.16, 0.255, 6.43], [5.475, 5.844, 8.454], [9.55, 4.121, 12.371], [4.175, 7.852, 7.036], [10.364, 5.351, 6.667], [8.543, 8.26, 6.505], [1.026, 4.237, 6.81], [5.454, 4.353, 14.256], [1.192, 9.765, 15.771], [4.233, 2.712, 5.286], [6.848, 1.298, 10.878], [5.255, 3.833, 5.901], [7.475, 6.64, 17.215], [6.126, 1.02, 23.326], [6.211, 2.762, 19.102], [6.129, 4.519, 23.336], [0.875, 1.018, 23.327], [7.65, 8.062, 19.314], [2.17, 9.76, 22.958], [2.607, 6.576, 18.472], [6.432, 6.38, 19.157], [8.896, 2.767, 21.567], [2.043, 1.279, 19.126], [2.672, 4.321, 16.467], [7.34, 2.577, 17.032], [8.567, 8.019, 23.379], [6.174, 6.266, 21.375], [3.627, 4.674, 18.185], [4.933, 0.892, 19.7], [6.171, 9.769, 21.369], [0.82, 6.138, 19.276], [-0.383, 1.015, 19.743], [6.826, 3.544, 14.603], [5.032, 8.071, 19.54], [6.175, 2.776, 21.373], [2.465, 7.492, 15.927], [7.448, 1.526, 14.907], [0.923, 6.264, 21.375], [2.173, 2.763, 22.961], [6.127, 8.021, 23.328], [6.403, 9.704, 19.278], [9.845, 9.709, 17.956], [7.422, 9.766, 22.953], [3.643, 9.762, 21.567], [-0.491, 1.017, 21.853], [7.423, 2.765, 22.957], [2.636, 9.431, 18.313], [7.423, 6.266, 22.96], [2.171, 6.261, 22.962], [-0.492, 8.016, 21.854], [3.316, 8.013, 23.385], [3.589, 0.891, 18.009], [3.321, 4.512, 23.387], [8.976, 0.868, 15.77], [4.757, 8.014, 21.857], [-0.303, 6.682, 17.703], [3.645, 6.264, 21.574], [8.908, 1.128, 17.712], [0.874, 8.013, 23.33], [-0.488, 4.517, 21.857], [-0.402, 4.555, 19.768], [0.886, 9.868, 19.271], [8.567, 1.014, 23.378], [8.894, 9.768, 21.562], [4.973, 6.139, 17.77], [3.315, 1.008, 23.38], [0.925, 2.773, 21.374], [-0.323, 2.594, 17.618], [7.242, 4.527, 18.606], [5.836, 5.671, 15.222], [3.821, 7.901, 17.514], [4.762, 4.516, 21.861], [0.198, 8.031, 19.823], [0.662, 2.824, 19.276], [6.07, 0.257, 15.508], [3.648, 2.766, 21.574], [0.921, 9.764, 21.371], [8.571, 4.515, 23.381], [4.757, 1.014, 21.855], [5.012, 4.495, 19.777], [7.46, 4.644, 16.493], [0.878, 4.516, 23.335], [7.405, 1.032, 19.174], [8.895, 6.266, 21.571], [4.571, 2.752, 17.903], [9.026, 5.383, 13.233], [9.11, 5.049, 15.589], [9.543, 8.261, 15.643], [7.317, 9.602, 17.242], [4.0, 2.809, 11.866], [0.289, 6.356, 14.471], [1.075, 8.063, 14.923], [8.934, 7.983, 17.327], [2.048, 4.284, 19.275], [4.937, 4.769, 12.78], [5.615, 7.092, 14.99], [9.648, 5.609, 14.458], [4.288, 3.525, 14.966], [2.953, 3.79, 15.274], [1.656, 0.526, 15.525], [2.654, 1.083, 16.261], [5.118, 7.916, 15.896], [5.061, 9.882, 17.512], [6.159, 10.0, 16.604], [6.007, 7.461, 13.751], [3.915, 4.172, 12.027]]}, "run_times": ["melt and quench of 2 cells with the learned potential PET-MAD, 64 runs (166 atoms): 2,622 to 7,358 s each on 4 vCPUs (AMD EPYC, Intel Xeon).", "r²SCAN relaxation, 128 runs (166 atoms): 108 to 1,376 s each on 16 vCPUs (AMD EPYC, Intel Xeon).", "HSE06 single point, 4 runs (166 atoms): 600 to 848 s each on 16 vCPUs (AMD EPYC, Intel Xeon)."]}